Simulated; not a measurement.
{"formula": "Tl2AgICl6", "space_group": "C2/m", "property": "spin–orbit splittings at the band edges", "method": {"name": "r²SCAN with spin–orbit coupling", "program": "dft", "known_error": "In our tests on 11 semiconductors with no atom heavier than tellurium, r²SCAN's split-off energies were typically 5% under the measured ones (in Carrier and Wei, arXiv:cond-mat/0403409), while its gaps are usually too narrow, and its spin splittings have had only one test against measurement (Sakano et al., arXiv:1205.3005)."}, "notes": ["The bands, and so the gap, were made self-consistent with spin–orbit coupling, with no atom moved.", "The crystal has an inversion, which with time reversal keeps every level twofold, so no band's spins are split.", "Coordinates of k are in the reciprocal axes of the conventional cell.", "The remaining notes are on the crystal's structure and ground state.", "r²SCAN+rVV10 puts Cu's and Ag's filled d levels too high, so such a compound's gap is typically 1 to 2 eV too narrow, and can close."], "caution": "The crystal's structure or ground state is in some doubt; see the notes after the results.", "structure": {"cell": {"a": 10.543, "b": 10.493, "c": 6.876, "beta": 125.98}, "sites": [["Tl", "4g", 0, 0.2282, 0], ["Ag", "2c", 0, 0, 0.5], ["I", "2d", 0, 0.5, 0.5], ["Cl", "4h", 0, 0.2549, 0.5], ["Cl", "4i", 0.1456, 0, 0.9335], ["Cl", "4i", 0.2947, 0, 0.5832]], "relaxed_in": "r²SCAN+rVV10", "starting_structure": "a calculated one from the Alexandria database"}, "values": {"r²SCAN_gap_without_the_coupling_eV": 1.07, "r²SCAN_gap_with_the_coupling_eV": 1.01, "valence_top_at": "near k = (0.08, 0, 0.25)", "conduction_bottom_at": "Γ", "valence_spin_splitting_meV": 0, "valence_spin_splitting_coefficient_α_eV_Å": 0, "conduction_spin_splitting_meV": 0, "conduction_spin_splitting_coefficient_α_eV_Å": 0}, "ground_state": {"method": "r²SCAN+rVV10", "program": "dft", "energy_above_hull_meV_per_atom": 93, "magnetic_order": "none"}, "notes_on_the_results": {"notes": ["Without the coupling, neither edge is a threefold level that lies clear of the other bands, so no split-off energy is given.", "The remaining notes are on the crystal's structure and ground state.", "The crystal's relaxation moved far from the starting structure.", "The crystal's relaxation began in space group Cm with 10 atoms in the primitive cell, and ended within 0.03 Å of the higher symmetry of space group C2/m."]}, "run_times": {"this_property": ["r²SCAN single point, 2 runs (10 atoms): 12 s (36 k-points) and 27 s (144 k-points) on 4 vCPUs (Intel Xeon).", "r²SCAN single point with band energies (10 atoms, 36 k-points, bands at 74 k-points): 8 s on 16 vCPUs (AMD EPYC).", "r²SCAN single point with band energies, 2 runs (10 atoms, 36 k-points): 11 s (bands at 15 k-points) and 29 s (bands at 37 k-points) on 4 vCPUs.", "r²SCAN+SOC single point with band energies (10 atoms, 36 k-points, with a search for the band edges over many further k-points): 16 s on 16 vCPUs (Intel Xeon).", "Together these used 12 vCPU-minutes."]}}